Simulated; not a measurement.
{"formula": "MgTaNiIr", "space_group": "F-43m", "property": "Mössbauer parameters", "of": {"nucleus": "193Ir"}, "method": {"name": "r²SCAN", "program": "dft", "known_error": "These runs use the DFT code's usual PAW data, as the ground state did."}, "notes": ["The hyperfine field rests on the calculated magnetic order, leaves out its orbital and dipolar parts, which can be as large, and isn't given as a value. It has hardly been tested at this nucleus, and may be several times off.", "Spin–orbit coupling is left out, which can move the gradients at and beside Ta and Ir. In our tests it moved some heavy elements' by next to nothing, and Bi's in Bi₂Se₃ by over half.", "The gradients are those of the magnetic state, whose order, uneven filling of the orbitals or slight distortion can give a site a gradient or an asymmetry that the structure's symmetry forbids.", "The remaining notes are on the crystal's structure and ground state.", "r²SCAN can choose the wrong magnetic order, or give one to a crystal that really has none."], "caution": "The crystal's structure or ground state is in some doubt; see the notes after the results.", "structure": {"cell": {"a": 6.184}, "sites": [["Mg", "4a", 0, 0, 0], ["Ta", "4b", 0.5, 0.5, 0.5], ["Ni", "4c", 0.25, 0.25, 0.25], ["Ir", "4d", 0.75, 0.75, 0.75]], "relaxed_in": "r²SCAN", "starting_structure": "a calculated one from the Alexandria database"}, "values": {"sites": {"Ir": {"isomer_shift_mm_per_s": 1.82, "quadrupole_splitting_mm_per_s": 0.16, "Vzz_1e21_V_per_m2": 1.05, "asymmetry": 0, "Vzz_axis": "along ⟨111⟩ (along its bonds to Mg and Ta)", "contact_hyperfine_field_T": null}}}, "ground_state": {"method": "r²SCAN", "program": "dft", "energy_above_hull_meV_per_atom": 39, "magnetic_order": "antiferromagnetic"}, "notes_on_the_results": {"notes": ["The parameters are for atoms at rest. Velocities are for the γ ray of 73 keV. The splitting has the sign of eQVzz, for the ground level's tabulated quadrupole moment Q of +751 mb (Stone, IAEA, INDC(NDS)-0833, 2021).", "At Ir the calculation gives a contact hyperfine field of size 2.6 T.", "By Löwdin's projections in the DFT code, Ir's d orbitals hold 8.15 electrons, and dxy + dx²−y² − (dxz + dyz)/2 − dz² is +0.01, with z along the axis of Vzz. These counts move charge from anions to cations, so they compare only between sites with like neighbours, and to about 0.03 electron. A positive imbalance makes Vzz more positive, but uneven p orbitals, which aren't counted, often outweigh it.", "The isomer shift is against Ir metal, from the density at the nucleus by a straight line that is fitted to the measured shifts of 7 sites. So few sites make the known error itself unsure, and five of them are complex ions, which we calculated in salts of our own choice.", "The structure's symmetry would allow no gradient at Ir, but the magnetic order, or a distortion too slight to be shown, breaks that symmetry.", "The remaining notes are on the crystal's structure and ground state.", "Calculated moments can open a gap as narrow as this crystal's in one that is really a metal, as r²SCAN's do in TaSe₂, though a real gap may also be wider."]}, "run_times": {"this_property": ["r²SCAN single point with electric field gradients (8 atoms, 4,000 k-points, spin-polarised): 68 s on 16 vCPUs (Intel Xeon).", "r²SCAN single point with electric field gradients on a coarser k-mesh as a check (8 atoms, 1,728 k-points, spin-polarised): 3.6 min on 4 vCPUs (Intel Xeon).", "r²SCAN single point (8 atoms, 2,048 k-points, spin-polarised): 47 s on 16 vCPUs (AMD EPYC).", "Together these used 45 vCPU-minutes."]}}